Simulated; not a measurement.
{"material": "amorphous Hf₅₄Ti₂₄Zr₂₂ oxide", "family": "amorphous high-κ oxides", "design": {"base": "Hf", "second": "Ti", "second_percent": 24, "third": "Zr", "third_percent": 22, "fourth": null, "fourth_percent": 0, "nitrogen": 0}, "nominal_atomic_percent": {"Hf": 18.0, "O": 66.67, "Ti": 8.0, "Zr": 7.33}, "method": "One cell of this glass, which learned potentials quenched from the melt and DFT then relaxed. One cell's values scatter about the glass's. Springs kept the hot anions from pairing. So fast a quench leaves more disorder than a real glass has, and the composition may really crystallise or unmix. VASP then calculated the cells in r²SCAN+rVV10 at one k-point, without spin. A cell counts as relaxed if no force is over 0.15 eV/Å. A learned potential proposes how the ions follow a strain or a field, and directions in which it slides are pinned. That can leave one cell's modulus a fifth too high. The moduli are Voigt's averages, an upper bound. Neighbours are counted within 1.32 times the cation's usual distance to its three nearest anions, and their means are over the cations. The mean bond length averages each kind of bond's median. The formation energy is from the elements' crystals and molecules, whose runs had their own cutoff and k-meshes, with no correction. The electrons' responses are plain r²SCAN's. The spectrum is of independent electrons on a finer mesh, with the empty bands raised by HSE06's shift. Tauc's line is fitted where α is 30,000 to 200,000 per cm, and no gap is given where it ends well below the cells' lowest transitions. The index is at 633 nm, from ε∞ in a finite field, with that spectrum's dispersion.", "check_against_measurements": {"summary": "Against measurements on dense films and bulk glasses of oxides and oxynitrides, this method's mean error, and its root-mean-square error in a change, were: density 1% low and 5% (45 cases); Young's modulus 18% low and 21% (29 cases); index 1% high and 3% (34 cases); dielectric constant κ 3% low and 37% (76 cases); Tauc gap 13% low and 23% (31 cases, and 1 with no value). Over amorphous materials of all sorts, they were 1% high and 2% for 50 bond lengths, and 1% high and 13% for 53 coordination numbers. No formation energy or thermal conductivity was compared.", "properties": {"density": {"bar": "met", "least_change_taken_as_resolved": "12%"}, "Young's modulus": {"bar": "missed, with an error in a change of 21% (23% among films), against a bar of 11% and 64% for predicting no change", "least_change_taken_as_resolved": "26%"}, "refractive index": {"bar": "missed, with an error in a change of 4.1% among films, against a bar of 3.5% and 19% for predicting no change", "least_change_taken_as_resolved": "7%"}, "dielectric constant κ": {"bar": "missed, with an error in a change of 37% (45% among films), against a bar of 15% and 90% for predicting no change", "least_change_taken_as_resolved": "57%"}, "Tauc gap": {"bar": "missed, with an error in a change of 23%, against a bar of 9% and 39% for predicting no change", "least_change_taken_as_resolved": "26%"}, "mean bond length": {"bar": "missed, with an error in a change of 2.7% among films, against a bar of 2% and 22% for predicting no change", "least_change_taken_as_resolved": "4%"}, "mean coordination number": {"bar": "missed, with an error in a change of 13% (15% among films), against a bar of 10% and 69% for predicting no change", "least_change_taken_as_resolved": "17%"}}}, "atoms_in_the_cell": {"Hf": 18, "O": 66, "Ti": 8, "Zr": 7}, "density_g_per_cm3": 7.696, "youngs_modulus_gpa": 165.979, "mean_coordination": 6.576, "mean_bond_length_angstrom": 2.093, "formation_energy_ev_per_atom": -3.602, "static_dielectric_constant": 25.302, "refractive_index": 2.242, "tauc_gap_ev": 4.326, "bulk_modulus_gpa": 147.421, "shear_modulus_gpa": 63.237, "electronic_dielectric_constant": 4.832, "hse06_gap_between_levels_at_gamma_ev": 4.269, "failures": [], "structure_from_the_learned_potential": {"cubic_cell_side_angstrom": 10.473, "positions_angstrom": {"Hf": [[3.921, 3.897, 0.732], [6.574, 8.278, 9.325], [7.102, 2.989, 0.921], [7.849, 1.006, 7.671], [7.041, 8.803, 2.583], [10.406, 7.853, 4.203], [6.663, 4.324, 8.393], [10.464, 3.264, 8.394], [2.471, 6.647, 9.421], [2.137, 3.682, 4.158], [2.919, 4.213, 7.369], [0.189, 8.804, 7.786], [4.404, 1.397, 2.927], [8.916, 4.16, 4.594], [3.746, 9.336, 7.841], [9.965, 8.144, 0.903], [4.226, 9.088, 0.906], [5.678, 5.01, 3.83]], "O": [[5.606, 2.891, 4.157], [9.534, 1.913, 7.315], [5.025, 6.402, 5.325], [0.111, 10.286, 1.503], [8.151, 9.42, 0.964], [4.321, 0.549, 4.796], [9.069, 2.127, 4.563], [2.938, 7.482, 0.766], [5.493, 4.78, 1.668], [3.922, 8.132, 2.918], [3.375, 3.026, 5.617], [5.584, 10.274, 10.213], [5.51, 3.188, 9.749], [3.073, 0.205, 1.871], [2.062, 8.298, 8.397], [3.598, 8.599, 5.852], [1.952, 7.29, 4.239], [7.704, 4.244, 2.721], [5.395, 2.023, 1.321], [6.911, 0.542, 5.974], [10.322, 9.988, 4.47], [10.332, 4.07, 10.238], [1.919, 5.126, 5.723], [9.579, 5.691, 1.332], [8.426, 8.144, 5.433], [0.236, 4.203, 3.393], [9.598, 6.951, 7.922], [10.292, 9.358, 9.7], [0.799, 2.383, 1.674], [6.664, 6.39, 8.108], [3.304, 6.32, 7.37], [1.645, 10.261, 7.06], [10.103, 4.066, 6.236], [7.771, 1.941, 9.614], [8.303, 7.174, 10.259], [0.864, 7.664, 2.301], [5.407, 10.048, 2.541], [3.142, 10.315, 9.766], [5.824, 8.674, 7.38], [7.49, 4.738, 10.379], [6.253, 8.837, 4.665], [6.546, 6.732, 3.16], [8.59, 1.791, 1.581], [4.635, 0.925, 7.842], [4.428, 8.081, 9.361], [8.835, 7.723, 2.662], [9.393, 10.152, 6.764], [3.504, 5.414, 3.709], [2.133, 5.071, 1.438], [0.532, 6.83, 10.091], [0.718, 7.63, 6.178], [6.967, 2.765, 7.125], [7.815, 9.845, 8.872], [3.281, 3.03, 2.603], [8.104, 10.359, 3.407], [8.776, 4.559, 8.288], [3.097, 2.261, 10.321], [7.203, 5.115, 5.332], [1.632, 2.589, 7.438], [9.746, 6.062, 4.854], [6.052, 7.881, 0.9], [1.088, 5.143, 8.189], [1.263, 1.812, 4.348], [4.926, 3.983, 7.254], [0.185, 1.517, 9.644], [3.409, 4.839, 9.489]], "Ti": [[2.582, 6.819, 2.545], [8.227, 9.954, 5.158], [3.164, 6.66, 5.563], [0.06, 5.876, 6.623], [0.45, 4.292, 1.51], [4.647, 1.265, 9.678], [9.442, 5.758, 9.61], [4.527, 9.229, 4.363]], "Zr": [[0.569, 1.102, 6.138], [7.549, 6.02, 1.55], [5.265, 2.208, 6.053], [6.696, 7.179, 6.162], [1.632, 0.874, 0.417], [10.024, 1.18, 3.067], [8.971, 0.449, 10.45]]}}, "structure_relaxed_by_dft": {"cubic_cell_side_angstrom": 10.451, "positions_angstrom": {"Hf": [[3.91, 3.872, 0.729], [6.562, 8.269, 9.314], [7.081, 2.995, 0.923], [7.834, 0.998, 7.655], [7.019, 8.785, 2.597], [10.381, 7.847, 4.19], [6.65, 4.321, 8.367], [10.442, 3.254, 8.367], [2.463, 6.618, 9.403], [2.132, 3.682, 4.144], [2.921, 4.196, 7.352], [0.193, 8.784, 7.786], [4.4, 1.389, 2.918], [8.886, 4.147, 4.587], [3.737, 9.312, 7.841], [9.938, 8.134, 0.9], [4.211, 9.053, 0.908], [5.656, 4.999, 3.819]], "O": [[5.603, 2.876, 4.132], [9.509, 1.919, 7.279], [5.006, 6.404, 5.309], [0.094, 10.267, 1.52], [8.113, 9.404, 0.964], [4.313, 0.548, 4.794], [9.052, 2.118, 4.567], [2.92, 7.462, 0.77], [5.495, 4.76, 1.66], [3.904, 8.119, 2.915], [3.38, 3.038, 5.589], [5.58, 10.224, 10.169], [5.484, 3.194, 9.729], [3.062, 0.197, 1.86], [2.054, 8.257, 8.37], [3.566, 8.583, 5.85], [1.939, 7.267, 4.233], [7.683, 4.251, 2.726], [5.38, 2.009, 1.301], [6.897, 0.549, 5.952], [10.322, 9.969, 4.455], [10.319, 4.074, 10.207], [1.912, 5.118, 5.705], [9.548, 5.681, 1.327], [8.413, 8.132, 5.408], [0.216, 4.169, 3.386], [9.578, 6.934, 7.902], [10.324, 9.373, 9.712], [0.81, 2.371, 1.656], [6.659, 6.385, 8.096], [3.305, 6.303, 7.363], [1.655, 10.244, 7.074], [10.089, 4.063, 6.221], [7.731, 1.942, 9.594], [8.286, 7.176, 10.232], [0.859, 7.657, 2.292], [5.391, 10.025, 2.532], [3.14, 10.261, 9.741], [5.807, 8.67, 7.38], [7.473, 4.73, 10.342], [6.226, 8.819, 4.665], [6.532, 6.717, 3.179], [8.577, 1.817, 1.584], [4.626, 0.929, 7.824], [4.414, 8.039, 9.361], [8.81, 7.71, 2.653], [9.382, 10.122, 6.753], [3.507, 5.398, 3.679], [2.117, 5.053, 1.435], [0.523, 6.822, 10.068], [0.702, 7.63, 6.157], [6.956, 2.756, 7.114], [7.838, 9.81, 8.851], [3.276, 3.02, 2.59], [8.1, 10.342, 3.397], [8.758, 4.543, 8.263], [3.095, 2.228, 10.297], [7.177, 5.107, 5.348], [1.633, 2.582, 7.41], [9.722, 6.046, 4.829], [6.045, 7.841, 0.915], [1.085, 5.138, 8.168], [1.277, 1.813, 4.335], [4.925, 3.987, 7.226], [0.167, 1.527, 9.618], [3.375, 4.797, 9.461]], "Ti": [[2.567, 6.803, 2.538], [8.219, 9.946, 5.145], [3.158, 6.653, 5.564], [0.069, 5.863, 6.594], [0.437, 4.272, 1.502], [4.65, 1.264, 9.657], [9.414, 5.746, 9.588], [4.499, 9.207, 4.368]], "Zr": [[0.574, 1.085, 6.117], [7.509, 6.024, 1.533], [5.26, 2.201, 6.037], [6.697, 7.153, 6.144], [1.618, 0.826, 0.387], [10.024, 1.198, 3.054], [8.937, 0.459, 10.444]]}}, "run_times": ["melt and quench on the learned potential PET-MAD-S 1.6 (with VASP's single points, to correct its pressure), 6 runs (99 to 102 atoms): 8,014 to 10,184 s each on 4 vCPUs (AMD EPYC).", "r²SCAN+rVV10 relaxation in VASP, 6 runs (99 to 102 atoms): 538 to 1,526 s each on 16 vCPUs (AMD EPYC, Intel Xeon).", "r²SCAN response to a field in VASP, 4 runs (99 to 102 atoms): 1,146 to 3,592 s each on 16 vCPUs (AMD EPYC, Intel Xeon).", "r²SCAN+rVV10 force constants in VASP, 4 runs (99 to 102 atoms): 641 to 1,491 s each on 16 vCPUs (AMD EPYC, Intel Xeon).", "r²SCAN+rVV10 elastic constants in VASP, 5 runs (99 to 102 atoms): 1,304 to 2,618 s each on 16 vCPUs (AMD EPYC, Intel Xeon).", "HSE06 levels in VASP, 4 runs (99 to 102 atoms): 174 to 319 s each on 16 vCPUs (AMD EPYC, Intel Xeon).", "r²SCAN optical spectrum in VASP, 4 runs (99 to 102 atoms): 544 to 1,036 s each on 16 vCPUs (AMD EPYC, Intel Xeon).", "r²SCAN+rVV10 elastic constants in VASP, with no result: 1,615 s on 16 vCPUs (AMD EPYC)."]}